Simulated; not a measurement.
{"material": "amorphous SiO₂/largely crystalline HfO₂ with an oxide layer of 50% C and 50% Dy", "family": "dipole layers between amorphous silica and largely crystalline hafnia", "design": {"dopant": "Dy", "codopant": "C", "share": 50}, "added_cations_1e14_per_cm2": {"C": 3.63, "Dy": 3.63}, "method": "Learned potentials made this structure. NEP89 quenched the two films, and PET-MAD relaxed them, and then, with every mass set to 25 u, melted the middle of the stack at 5000 K, held it at 3200 K for 4.5 ps, cooled it to 1400 K in 9 ps and then to 100 K, and relaxed it. r²SCAN in our DFT code at 500 eV (PAW, Γ point, dipole correction) then relaxed it for up to 12 steps, towards 0.12 eV/Å. Atoms tagged 0 stayed where the potentials put them, and those tagged 2 moved as one body. The undoped stacks' and crystalline oxides' values were calculated beforehand in our DFT code, with the same PAW files. A threshold shift is the vacuum step of a blank, which is the same stack with a layer of HfO₂, less this stack's. The learned potential is poor for open 4f shells, so it melted Y in place of Dy, and only the DFT relaxation tells the two apart. There Dy is trivalent, with its 4f electrons held in the core, so their levels are left out of the gap. In trials with C alone, no chain of bonds joined the silica to the hafnia in 12 of 16 cells. The shift of such a cell is that of two separate faces with the oxide between them, and not of a bonded gate stack. About half of the carbon was free CO₂.", "check_against_measurements": "This method missed its check: for six elements, differences between mean shifts were 0.32 V off, where 0.25 was allowed and predicting no change gives 0.44. That supports a large change's direction, and not its size. The other quantities are unchecked. No measured shift was compared for C. Measured with Dy alone, in other stacks: about −0.25 V from a 1 nm cap, of which an unknown share reached the interface (Van Elshocht et al., Journal of Vacuum Science and Technology B 27, 209, 2009).", "limits": "There is no silicon channel, gate metal or fixed charge, and the layer was put at the interface by hand. The potentials have no explicit long-range electrostatics. PET-MAD's energies favour large dipoles more than r²SCAN's do, so it probably exaggerates differences between layers. The slab's free faces can set its gap. The melt's height is fixed by an assumed volume for each oxide, which the added thickness mostly repeats.", "note": "This is one small glass. Its step scatters from glass to glass by 0.6 to 1.2 V, depending on the layer, so only the mean of many is a prediction. A state's shares are as our DFT code divides it among the atoms, and another division would give other shares.", "caution": "Some of these results are doubtful; see the notes after them.", "zero_of_the_shifts": "The blank only adds HfO₂ to HfO₂, which should shift nothing, yet its vacuum step lies 0.26 ± 0.05 V from that of the stack with no layer, for an unknown cause. So the zero of these shifts is unsure by about that much, and those from the blank were mostly more negative than the measured ones.", "threshold_shift_of_all_cells_V": {"mean": -0.302, "standard_error": 0.087, "cells": 124, "mean_from_the_stack_with_no_layer": -0.033}, "r2SCAN": {"vacuum_step_hafnia_less_silica_eV": -1.774, "slab_gap_eV": 4.419, "highest_filled_state_shares": {"O": 0.95, "Si": 0.04, "Hf": 0.0, "Dy": 0.02, "C": 0.0}, "lowest_empty_state_shares": {"O": 0.4, "Si": 0.0, "Hf": 0.6, "Dy": 0.0, "C": 0.0}, "threshold_shift_V": 0.185, "largest_force_left_eV_per_angstrom": 0.44, "dopants": {"C": {"effective_coordination_number": 2.47, "oxygen_bond_angstrom": 1.22, "share_of_its_oxygens_on_Si": 0.0, "share_of_its_oxygens_on_Hf": 0.5}, "Dy": {"effective_coordination_number": 5.47, "oxygen_bond_angstrom": 2.279, "share_of_its_oxygens_on_Si": 0.42, "share_of_its_oxygens_on_Hf": 0.42}}, "Si_O_Si_bridges": 44, "oxygens_on_one_Si": 8, "O_O_bonds": 0}, "structure_from_the_learned_potentials": {"cell_angstrom": [10.5, 10.5, 30.0], "elements": "O Si O O Si O O O O O O O Si Si O O Si Si O O Si O O O O O O Si Si O Si Si O Si Si Si O Si O O O Si Si O O O O O Si Si O O Si Si O O O O O O Si O O O O Si O O O O Si O O O O Hf O O Hf O O O O O O O Hf O O O O O O Hf O O O O Hf O O O Hf Hf O O Hf Hf O O O O O O O O Hf O Hf O Hf Hf O Hf O Hf O Hf O Hf Hf O Hf O O Hf O Hf Hf O O Hf O Hf O O Dy C O O C C O O Dy O C O Dy O O O Dy O O O", "tags": "1110101000100111000001001001111110110001010111110001001000010100101100101222221122111122212121221122121111222111111212221222212121112121222112111111111111111111111111", "positions_angstrom": [[2.642, 5.116, 10.419], [9.865, 9.614, 11.2], [9.511, 1.483, 13.934], [10.174, 3.996, 5.368], [5.654, 1.474, 12.143], [6.128, 1.006, 5.846], [5.933, 1.436, 10.52], [4.032, 7.667, 8.47], [0.287, 7.834, 7.684], [8.171, 8.088, 8.034], [5.066, 0.048, 12.694], [9.475, 1.37, 5.76], [5.433, 10.312, 6.741], [3.708, 4.148, 9.669], [9.841, 8.501, 10.034], [8.399, 10.344, 11.412], [9.619, 8.668, 8.434], [2.504, 10.096, 7.002], [2.319, 4.42, 5.747], [2.261, 8.677, 6.2], [0.765, 8.012, 6.14], [6.755, 6.839, 10.081], [1.303, 0.606, 6.629], [10.314, 9.224, 5.529], [8.652, 3.981, 13.52], [5.412, 8.695, 6.423], [7.575, 3.194, 5.67], [2.861, 6.471, 11.282], [3.636, 9.894, 12.208], [5.21, 4.619, 10.179], [8.098, 5.559, 13.388], [8.483, 2.407, 13.135], [10.282, 4.26, 9.943], [4.936, 7.294, 7.166], [5.846, 5.884, 11.054], [2.954, 2.316, 11.775], [6.409, 2.52, 7.973], [6.594, 1.3, 9.034], [6.242, 6.45, 7.613], [3.224, 2.681, 10.197], [8.523, 5.543, 8.592], [9.015, 1.19, 10.634], [10.264, 0.127, 6.413], [9.517, 6.25, 12.921], [1.716, 3.009, 12.519], [0.049, 9.247, 12.588], [6.866, 5.498, 12.27], [2.77, 9.002, 13.219], [9.132, 2.937, 6.077], [0.816, 5.0, 6.001], [6.099, 10.469, 8.223], [2.607, 0.717, 12.045], [6.217, 2.586, 6.347], [9.75, 4.507, 8.466], [2.268, 7.678, 10.354], [9.269, 3.171, 7.681], [0.504, 5.069, 7.599], [4.152, 6.164, 6.289], [0.719, 6.55, 5.436], [4.034, 9.404, 10.694], [3.755, 4.588, 6.52], [4.468, 6.624, 11.6], [2.544, 9.824, 8.594], [3.454, 4.271, 8.083], [0.018, 0.525, 10.569], [7.463, 6.754, 8.605], [4.445, 2.544, 12.425], [6.94, 1.922, 13.022], [3.888, 0.28, 6.6], [4.923, 3.544, 6.021], [3.234, 8.663, 9.494], [9.679, 10.195, 7.876], [3.845, 9.335, 18.927], [2.774, 2.445, 22.612], [0.048, 2.437, 22.806], [4.178, 7.686, 23.102], [2.806, 0.688, 24.563], [8.058, 0.689, 24.563], [10.356, 4.107, 18.986], [9.189, 7.638, 16.6], [0.042, 5.933, 22.811], [8.052, 4.188, 24.577], [9.102, 2.443, 18.99], [6.849, 4.409, 20.3], [4.124, 6.058, 19.032], [6.165, 1.889, 20.06], [9.425, 4.184, 23.102], [2.802, 4.185, 24.572], [0.368, 0.682, 24.621], [8.917, 5.644, 18.656], [2.766, 5.931, 22.614], [6.191, 4.795, 17.209], [8.015, 5.931, 22.616], [7.865, 2.632, 20.55], [8.025, 2.447, 22.616], [0.049, 9.432, 22.803], [3.734, 2.278, 18.849], [9.226, 9.648, 18.724], [1.516, 2.436, 24.194], [8.055, 7.684, 24.567], [6.358, 9.72, 19.483], [5.614, 7.691, 24.632], [7.783, 6.266, 16.772], [0.126, 8.756, 17.261], [1.3, 0.703, 20.846], [9.35, 4.217, 20.936], [4.178, 4.188, 23.101], [6.767, 2.439, 24.199], [5.295, 9.436, 22.81], [1.125, 6.111, 15.482], [8.947, 0.649, 20.919], [1.833, 2.091, 15.5], [4.006, 7.764, 21.005], [1.448, 4.479, 20.179], [3.845, 0.652, 20.93], [0.364, 7.685, 24.626], [4.905, 0.616, 19.248], [5.618, 0.688, 24.624], [9.43, 7.682, 23.099], [5.611, 4.188, 24.63], [8.151, 5.975, 20.493], [4.184, 0.689, 23.098], [2.803, 7.684, 24.569], [6.762, 5.937, 24.202], [5.299, 2.44, 22.809], [8.081, 9.242, 20.384], [5.292, 5.939, 22.815], [2.415, 9.358, 20.414], [2.773, 9.435, 22.613], [2.735, 6.067, 20.518], [5.246, 7.816, 19.143], [9.246, 7.68, 20.983], [1.515, 9.432, 24.194], [7.565, 6.109, 14.788], [8.025, 9.435, 22.614], [2.478, 2.507, 20.431], [0.361, 4.183, 24.628], [9.435, 0.684, 23.096], [6.765, 9.436, 24.196], [1.061, 2.392, 18.88], [6.797, 7.439, 20.379], [1.511, 5.932, 24.198], [3.854, 4.099, 20.958], [10.43, 0.774, 19.393], [9.029, 2.505, 11.569], [0.661, 9.432, 15.448], [0.847, 7.611, 13.834], [1.031, 6.008, 16.736], [1.519, 7.607, 20.353], [1.241, 9.887, 18.636], [6.996, 3.74, 17.08], [5.188, 1.093, 16.054], [6.38, 7.388, 17.592], [5.098, 1.82, 15.174], [0.268, 4.542, 11.917], [6.543, 2.645, 17.512], [2.488, 3.009, 15.805], [8.186, 1.354, 9.293], [0.869, 0.466, 13.802], [5.197, 0.32, 16.93], [1.829, 6.22, 12.494], [3.165, 3.884, 16.11], [5.118, 4.005, 19.062], [1.242, 7.039, 17.504], [0.751, 4.876, 17.274], [8.15, 3.997, 16.631]]}, "structure_after_r2SCAN": {"cell_angstrom": [10.5, 10.5, 30.0], "elements": "O Si O O Si O O O O O O O Si Si O O Si Si O O Si O O O O O O Si Si O Si Si O Si Si Si O Si O O O Si Si O O O O O Si Si O O Si Si O O O O O O Si O O O O Si O O O O Si O O O O Hf O O Hf O O O O O O O Hf O O O O O O Hf O O O O Hf O O O Hf Hf O O Hf Hf O O O O O O O O Hf O Hf O Hf Hf O Hf O Hf O Hf O Hf Hf O Hf O O Hf O Hf Hf O O Hf O Hf O O Dy C O O C C O O Dy O C O Dy O O O Dy O O O", "tags": "1110101000100111000001001001111110110001010111110001001000010100101100101222221122111122212121221122121111222111111212221222212121112121222112111111111111111111111111", "positions_angstrom": [[2.643, 5.121, 10.434], [9.893, 9.62, 11.186], [9.613, 1.529, 13.843], [10.174, 3.996, 5.368], [5.711, 1.47, 12.137], [6.128, 1.006, 5.846], [5.952, 1.456, 10.515], [4.032, 7.667, 8.47], [0.287, 7.834, 7.684], [8.171, 8.088, 8.034], [5.144, 0.028, 12.658], [9.475, 1.37, 5.76], [5.433, 10.312, 6.741], [3.709, 4.168, 9.658], [9.857, 8.499, 10.032], [8.425, 10.343, 11.381], [9.619, 8.668, 8.434], [2.504, 10.096, 7.002], [2.319, 4.42, 5.747], [2.261, 8.677, 6.2], [0.765, 8.012, 6.14], [6.741, 6.881, 10.063], [1.303, 0.606, 6.629], [10.314, 9.224, 5.529], [8.702, 4.005, 13.409], [5.412, 8.695, 6.423], [7.575, 3.194, 5.67], [2.867, 6.5, 11.284], [3.729, 9.852, 12.148], [5.211, 4.64, 10.138], [8.168, 5.568, 13.199], [8.551, 2.422, 13.061], [10.302, 4.243, 9.926], [4.936, 7.294, 7.166], [5.84, 5.9, 11.006], [3.02, 2.283, 11.731], [6.409, 2.52, 7.973], [6.594, 1.3, 9.034], [6.242, 6.45, 7.613], [3.258, 2.69, 10.171], [8.523, 5.543, 8.592], [9.033, 1.18, 10.585], [10.264, 0.127, 6.413], [9.582, 6.246, 12.733], [1.75, 2.904, 12.491], [0.093, 9.289, 12.571], [6.887, 5.465, 12.17], [2.841, 8.965, 13.121], [9.132, 2.937, 6.077], [0.816, 5.0, 6.001], [6.099, 10.469, 8.223], [2.709, 0.678, 11.94], [6.217, 2.586, 6.347], [9.75, 4.507, 8.466], [2.285, 7.702, 10.349], [9.269, 3.171, 7.681], [0.504, 5.069, 7.599], [4.152, 6.164, 6.289], [0.719, 6.55, 5.436], [4.135, 9.381, 10.634], [3.755, 4.588, 6.52], [4.478, 6.628, 11.586], [2.544, 9.824, 8.594], [3.454, 4.271, 8.083], [0.044, 0.531, 10.548], [7.463, 6.754, 8.605], [4.487, 2.529, 12.418], [7.005, 1.918, 12.998], [3.888, 0.28, 6.6], [4.923, 3.544, 6.021], [3.254, 8.671, 9.481], [9.679, 10.195, 7.876], [4.39, 9.337, 18.535], [3.337, 2.446, 22.215], [0.612, 2.438, 22.41], [4.742, 7.688, 22.705], [3.37, 0.69, 24.166], [8.621, 0.69, 24.167], [10.918, 4.113, 18.61], [9.948, 7.456, 15.89], [0.605, 5.935, 22.414], [8.615, 4.189, 24.181], [9.649, 2.458, 18.588], [7.415, 4.415, 19.896], [4.722, 6.064, 18.65], [6.731, 1.95, 19.561], [9.988, 4.185, 22.706], [3.365, 4.187, 24.176], [0.931, 0.683, 24.225], [9.524, 5.712, 18.28], [3.329, 5.932, 22.218], [6.802, 4.891, 16.93], [8.579, 5.933, 22.22], [8.424, 2.642, 20.148], [8.588, 2.449, 22.22], [0.612, 9.433, 22.406], [4.274, 2.255, 18.444], [9.721, 9.605, 18.336], [2.079, 2.438, 23.798], [8.618, 7.686, 24.171], [6.875, 9.729, 19.22], [6.177, 7.693, 24.235], [8.354, 6.335, 16.42], [0.586, 8.719, 17.0], [1.85, 0.704, 20.461], [9.911, 4.225, 20.538], [4.741, 4.189, 22.705], [7.33, 2.441, 23.802], [5.858, 9.437, 22.414], [1.833, 6.15, 15.222], [9.508, 0.651, 20.52], [2.193, 2.082, 15.303], [4.573, 7.77, 20.614], [2.017, 4.478, 19.793], [4.411, 0.667, 20.55], [0.927, 7.686, 24.23], [5.456, 0.61, 18.873], [6.181, 0.689, 24.228], [9.993, 7.684, 22.702], [6.174, 4.189, 24.234], [8.701, 5.982, 20.1], [4.747, 0.691, 22.702], [3.366, 7.686, 24.173], [7.325, 5.938, 23.806], [5.862, 2.442, 22.413], [8.614, 9.232, 20.04], [5.855, 5.941, 22.419], [2.972, 9.345, 20.037], [3.336, 9.436, 22.217], [3.314, 6.06, 20.117], [5.804, 7.831, 18.778], [9.805, 7.683, 20.592], [2.078, 9.433, 23.798], [7.684, 6.214, 14.574], [8.588, 9.436, 22.218], [3.044, 2.512, 20.036], [0.924, 4.185, 24.232], [9.998, 0.685, 22.7], [7.328, 9.438, 23.8], [1.613, 2.384, 18.516], [7.341, 7.436, 20.042], [2.074, 5.933, 23.802], [4.422, 4.094, 20.553], [10.993, 0.771, 19.007], [9.031, 2.509, 11.484], [0.983, 9.601, 15.314], [0.808, 7.623, 13.827], [1.659, 6.016, 16.45], [2.088, 7.6, 20.019], [1.768, 9.837, 18.298], [7.559, 3.82, 16.666], [5.581, 0.961, 15.788], [7.081, 7.529, 17.297], [5.186, 1.68, 14.986], [0.382, 4.544, 11.865], [7.064, 2.702, 16.952], [2.918, 2.97, 15.545], [8.189, 1.322, 9.255], [1.014, 0.561, 13.633], [5.913, 0.194, 16.608], [1.822, 6.235, 12.469], [3.659, 3.815, 15.789], [5.689, 3.979, 18.645], [1.759, 7.022, 17.272], [1.373, 4.855, 16.944], [8.723, 4.097, 16.238]]}, "notes_on_the_results": {"known_limit": "Where our DFT code holds a lanthanide's 4f shell in the core, it uses pslibrary's PAW files with an added f projector. That projector was set by agreement with VASP, so a repeat in VASP isn't wholly independent. "}, "run_times": ["melt and quench of 2 cells with the learned potential PET-MAD, 64 runs (166 atoms): 3,417 to 6,874 s each on 4 vCPUs (AMD EPYC, Intel Xeon).", "r²SCAN relaxation in our DFT code, 124 runs (166 atoms): 164 to 922 s each on 16 vCPUs (AMD EPYC, Intel Xeon).", "HSE06 single point in our DFT code, 4 runs (166 atoms): 474 to 797 s each on 16 vCPUs (AMD EPYC, Intel Xeon)."]}